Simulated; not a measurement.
{"formula": "Nd3NiGaSe7", "space_group": "P6_3", "property": "band gap", "method": {"name": "HSE06, without phonons or spin–orbit coupling", "program": "our DFT code", "known_error": "In our tests on 44 magnetic insulators of 3d metals, HSE06 missed the measured gap, mostly an edge of absorption, by 0.7 eV on average, and was usually too wide."}, "notes": ["Whether the gap is direct is judged in the zone of the magnetic cell, which is twice as large as the crystal's primitive cell and folds its bands.", "Real 4f levels can lie within the gap, and absorb light below it.", "HSE06 can open a false gap in a magnetic chalcogenide, pnictide or intermetallic compound of V, Cr, Fe, Co or Ni that is really a metal, or make a real gap far too wide: in one of our tests three times the measured one.", "The remaining notes are on the crystal's structure and ground state.", "Nd is calculated as trivalent, with its 4f electrons held in the core, so their moment and levels are left out. Its PAW file is pslibrary's, regenerated with an added f projector that was set by agreement with VASP.", "r²SCAN can choose the wrong magnetic order, or give one to a crystal that really has none."], "structure": {"cell": {"a": 10.238, "c": 6.559}, "sites": [["Nd", "6c", 0.1628, 0.3763, 0], ["Ni", "2a", 0, 0, 0.1744], ["Ga", "2b", "1/3", "2/3", 0.5797], ["Se", "2b", "1/3", "2/3", 0.2163], ["Se", "6c", 0.086, 0.5611, 0.7246], ["Se", "6c", 0.1018, 0.23, 0.4101]], "relaxed_in": "r²SCAN", "starting_structure": "a calculated one from the Materials Project"}, "values": {"band_gap_eV": 2.28, "gap_type": "indirect", "least_direct_gap_eV": 2.37}, "ground_state": {"method": "r²SCAN", "program": "our DFT code", "energy_above_hull_meV_per_atom": 0, "band_gap_eV": 1.33, "magnetic_order_without_4f_moments": "antiferromagnetic"}, "run_times": {"this_property": ["Our DFT code, HSE06 single point with band energies (48 atoms, 4 k-points, bands at 3 k-points, spin-polarised): 35 min on 32 vCPUs (AMD EPYC)."]}}